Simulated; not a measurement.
{"formula": "YRh4B", "space_group": "P6/mmm", "property": "electric field gradients and quadrupole couplings", "method": {"name": "r²SCAN", "program": "dft", "known_error": "In our tests on 74 crystals, 83 quadrupole couplings of various elements lay typically 10% from the measured ones, and within 25% four times in five, though small ones can be far off."}, "notes": ["The gradients are for atoms at rest. Vzz is the tensor's principal value of largest size. A coupling is the size of eQVzz/h, for the isotope's tabulated quadrupole moment Q (Stone, IAEA, INDC(NDS)-0833, 2021). A site's number counts its element's sites in the structure's order."], "caution": "Some of these results are doubtful; see the notes after them.", "values": {"sites": {"Y1": {"Vzz_1e21_V_per_m2": 8.54, "asymmetry": 0.0}, "Y2": {"Vzz_1e21_V_per_m2": 5.19, "asymmetry": 0.0}, "Rh1": {"Vzz_1e21_V_per_m2": 4.32, "asymmetry": 0.0}, "Rh2": {"Vzz_1e21_V_per_m2": -6.08, "asymmetry": 0.2}, "B": {"Vzz_1e21_V_per_m2": -0.54, "asymmetry": 0.0, "Vzz_axis": "along c", "isotope": "11B", "quadrupole_coupling_size_MHz": 0.532, "highest_NQR_line_MHz": 0.266}}}, "structure": {"cell": {"a": 5.306, "c": 7.38}, "sites": [["Y", "1a", 0, 0, 0], ["Y", "1b", 0, 0, 0.5], ["Rh", "2c", "1/3", "2/3", 0], ["Rh", "6i", 0.5, 0, 0.2963], ["B", "2d", "1/3", "2/3", 0.5]], "relaxed_in": "r²SCAN", "starting_structure": "a calculated one from the Alexandria database"}, "ground_state": {"method": "r²SCAN", "program": "dft", "energy_above_hull_meV_per_atom": 119, "magnetic_order": "none"}, "notes_on_the_results": {"notes": ["By Löwdin's projections, B's p orbital along the axis of Vzz holds 0.88 electrons, and the two across it 0.80 each on average. These counts move charge from anions to cations, so they compare only between sites with like neighbours, and to about 0.03 electron. In our tests an imbalance of under 0.2 electron followed the gradient poorly.", "At Y1, Y2, Rh1 and Rh2, a coarser mesh of k-points may change the gradient by up to a quarter, or by 0.04 × 10²¹ V/m² where it is small."]}, "run_times": {"this_property": ["r²SCAN single point with electric field gradients (12 atoms, 1,296 k-points): 11 s on 16 vCPUs (Intel Xeon).", "r²SCAN single point with electric field gradients (12 atoms, 700 k-points): 26 s on 4 vCPUs (Intel Xeon).", "r²SCAN single point (12 atoms, 700 k-points): 52 s on 4 vCPUs (Intel Xeon).", "Together these used 8.1 vCPU-minutes."]}}